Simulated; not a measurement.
{"formula": "CeCdAsO", "space_group": "P4/nmm", "property": "altermagnetism and spin splitting", "method": {"name": "r²SCAN", "program": "dft", "known_error": "Its classing of a given order agreed with a second analysis for all 137 antiferromagnets in our tests, so it is as sure as the calculated order and structure."}, "notes": ["These values belong to the calculated collinear order, which may well not be the real one, and another order would have others.", "In the calculated order, spins are opposed in half of the Ce–Ce pairs at 3.74 Å and in half at 4.19 Å. The real crystal's pattern can be another.", "The remaining notes are on the crystal's structure and ground state.", "r²SCAN leaves the 4f electron of trivalent Ce at the Fermi level, which can make an insulator a metal. A partly filled 4f shell has several states in r²SCAN, and a calculation can end in one that is up to 0.1 eV per atom above the lowest.", "Beside the open 4f shell of trivalent Ce, Eu or Yb, the gap in r²SCAN usually opens at the 4f levels, and was 4 to 8 times too narrow in our tests on five oxides.", "r²SCAN can choose the wrong magnetic order, or give one to a crystal that really has none."], "caution": "The crystal's structure or ground state is in some doubt; see the notes after the results.", "values": {"is_altermagnet": false, "largest_spin_moment_within_a_sphere_μB": 0.93}, "structure": {"origin_choice": 2, "cell": {"a": 4.194, "c": 9.238}, "sites": [["Ce", "2c", 0.25, 0.25, 0.3769], ["Cd", "2a", 0.75, 0.25, 0], ["As", "2c", 0.25, 0.25, 0.8061], ["O", "2b", 0.75, 0.25, 0.5]], "relaxed_in": "r²SCAN", "starting_structure": "a measured one from the Crystallography Open Database"}, "ground_state": {"method": "r²SCAN", "program": "dft", "energy_above_hull_meV_per_atom": 0, "magnetic_order": "antiferromagnetic", "kind_of_order_is_decided_in_this_method": false}, "notes_on_the_results": {"notes": ["It isn't an altermagnet, since a translation takes one spin's atoms to the other's, which makes the two spins' bands the same at every k-point. None of the orders that were searched is one.", "The remaining notes are on the crystal's structure and ground state.", "The magnetic order is undecided, since the states that were compared may fill their orbitals differently.", "In its magnetic order, a distortion strains the crystal by up to 0.2% and shifts atoms by up to 0.03 Å, which is averaged out in the structure that is given."]}}